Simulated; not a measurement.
{"formula": "CaAg2F12", "space_group": "P-4m2", "property": "one free layer's structure and bands, and the energy to peel it off the crystal", "method": {"name": "r²SCAN+rVV10, with HSE06 for the gap that is marked so", "program": "dft", "known_error": "In our tests its exfoliation energies lay within the wide scatter of measurements for three crystals and 35% under the one measurement for a fourth, the gaps of 11 monolayers were on average a fifth narrower than tunnelling spectra give on a substrate (which itself narrows them), and the ionisation energies of three dichalcogenides were within 0.15 eV of the usual values on a substrate, so that with the narrow gaps their affinities came out 0.4 to 0.6 eV too large, while wide-gap BN's ionisation energy was 1.5 eV too small. Those tests were all without HSE06."}, "notes": ["Energies are for each Å² that the layer has in the crystal.", "The layer's values leave out spin–orbit coupling.", "The shortest contact between the crystal's layers is F–F.", "The layer was relaxed with about 14 Å of vacuum between its images, keeping its symmetry, and wasn't tested for distortions or unstable vibrations. Its cell is converged to about 0.3% by its stress, with any steps made between relaxations in fixed cells.", "The space group and the ground state are the bulk crystal's, as are the sizes of the errors in the later notes, though their warnings about the method hold for the layer too.", "The remaining notes are on the crystal's structure and ground state.", "In our tests on oxides and fluorides of Cu or Ag that is beyond divalent, the gap in r²SCAN+rVV10 was typically 45 to 65% narrower than HSE06's, which may itself be too wide."], "caution": "Some of these results are doubtful; see the notes after them.", "structure": {"free_layer": {"layer_group_in_its_standard_setting": "p-4m2", "cell": {"a": 5.675, "b": 5.675, "gamma": 90.0}, "columns": ["element", "x", "y", "height_Å"], "atoms": [["Ag", 0.0, 0.5, -1.726], ["Ag", 0.5, 0.0, 1.726], ["Ca", 0.5, 0.5, 0.0], ["F", 0.0, 0.5, -3.589], ["F", 0.2504, 0.2796, -1.62], ["F", 0.2504, 0.7204, -1.62], ["F", 0.7496, 0.2796, -1.62], ["F", 0.7496, 0.7204, -1.62], ["F", 0.5, 0.0, -0.174], ["F", 0.0, 0.5, 0.174], ["F", 0.2796, 0.2504, 1.62], ["F", 0.2796, 0.7496, 1.62], ["F", 0.7204, 0.2504, 1.62], ["F", 0.7204, 0.7496, 1.62], ["F", 0.5, 0.0, 3.589]], "relaxed_in": "r²SCAN+rVV10"}, "bulk_crystal": {"cell": {"a": 5.955, "c": 6.345}, "sites": [["Ag", "2g", 0, 0.5, 0.242], ["Ca", "1a", 0, 0, 0], ["F", "2g", 0, 0.5, 0.5366], ["F", "2g", 0, 0.5, 0.9432], ["F", "8l", 0.2092, 0.2594, 0.2301]], "relaxed_in": "r²SCAN+rVV10", "starting_structure": "a guess, made by putting other elements into another crystal's structure, and relaxing or resizing it with learned potentials"}}, "values": {"exfoliation_energy_meV_per_Å2": 10.5, "exfoliation_energy_meV_per_atom": 25, "layer_band_gap_eV": 1.67, "layer_gap_is_direct": true, "layer_valence_top_at": "M", "layer_conduction_bottom_at": "M", "layer_band_gap_hse06_eV": 3.22, "layer_ionisation_energy_eV": 10.81, "layer_electron_affinity_eV": 9.15, "layer_magnetic_order": "none", "layer_thickness_between_outermost_nuclei_Å": 7.18, "layer_strain_when_freed_percent": -4.7, "layer_spacing_in_the_crystal_Å": 6.34, "shortest_contact_between_layers_Å": 2.58}, "ground_state": {"method": "r²SCAN+rVV10", "program": "dft", "energy_above_hull_meV_per_atom": 55, "magnetic_order": "none"}, "notes_on_the_results": {"notes": ["Where the edges lie is less sure than the gap, since other valleys may come close.", "In HSE06, by the DFT code, at the same positions and without spin–orbit coupling, the layer's gap is 3.22 eV, direct or nearly so. The crystal's gap in HSE06 is 2.93 eV."]}, "run_times": {"this_property": ["r²SCAN+rVV10 single point, 7 runs (15 atoms): from 12 s to 28 s (both of those: 80 k-points) on 4 vCPUs (AMD EPYC), summing to 2.4 min.", "r²SCAN+rVV10 relaxation in a fixed cell, 5 runs (15 atoms, 16 k-points, cell with vacuum): from 9 s to 12 s (both of those: 5 steps) on 16 vCPUs (AMD EPYC), summing to 55 s.", "r²SCAN+rVV10 relaxation in a fixed cell, 3 runs (15 atoms, 16 k-points, cell with vacuum): from 25 s (5 steps) to 37 s (6 steps) on 4 vCPUs (AMD EPYC), summing to 94 s.", "r²SCAN+rVV10 single point with band energies (15 atoms, 16 k-points, bands at 30 k-points, cell with vacuum): 17 s on 16 vCPUs (AMD EPYC).", "r²SCAN+rVV10 single point with band energies (15 atoms, 16 k-points, bands at 11 k-points, cell with vacuum): 30 s on 4 vCPUs (AMD EPYC).", "HSE06 single point with band energies (15 atoms, 16 k-points, bands at 2 k-points, cell with vacuum): 29 s on 32 vCPUs (AMD EPYC).", "HSE06 single point with band energies (15 atoms, 5×5×5 k-mesh, bands at 2 k-points): 80 s on 16 vCPUs (AMD EPYC).", "Together these used 74 vCPU-minutes."]}}